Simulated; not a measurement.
{"material": "amorphous Si₅₀K₃₀Ge₂₀ oxide", "nominal_atomic_percent": {"Ge": 7.84, "K": 11.76, "O": 60.78, "Si": 19.61}, "how_its_cells_were_made": "The learned potential PET-MAD-S 1.6 cooled 6 melts of about 102 atoms (starting temperature 3700 to 4200 K) at 81 to 91 K/ps, with its pressure corrected to DFT's, to 45% of their starting temperature, and then to 300 K in a few ps. VASP, in r²SCAN+rVV10 without spin, then relaxed each glass's atoms and volume at 0 K. Springs kept the hot anions from pairing. So fast a quench leaves more disorder than a real glass has, and the composition may really crystallise or unmix.", "cell": "Number 4 of 6. One cell's values scatter about the glass's.", "atoms_in_the_cell": {"Ge": 8, "K": 12, "O": 62, "Si": 20}, "structure": {"method": "A learned potential's quench, last relaxed in r²SCAN+rVV10 by our DFT code.", "cubic_cell_side_angstrom": 12.066, "positions_angstrom": {"Ge": [[10.26, 4.96, 0.59], [8.34, 5.65, 10.31], [5.11, 11.07, 6.23], [0.08, 2.22, 10.84], [2.34, 8.19, 2.89], [2.81, 2.99, 11.64], [8.5, 0.26, 2.46], [9.17, 2.29, 0.0]], "K": [[10.44, 11.77, 9.22], [5.79, 8.23, 4.13], [2.03, 5.53, 5.42], [9.57, 5.94, 4.0], [1.99, 6.47, 10.12], [0.09, 0.69, 4.38], [0.34, 8.9, 6.69], [6.01, 4.18, 4.2], [5.98, 1.38, 12.03], [4.07, 3.24, 8.13], [8.76, 8.68, 0.72], [4.33, 6.52, 0.56]], "O": [[5.57, 0.54, 6.93], [1.37, 10.3, 0.17], [0.18, 10.57, 2.53], [7.78, 3.36, 0.68], [9.66, 2.54, 8.31], [10.37, 9.91, 11.12], [3.55, 7.25, 3.55], [0.77, 0.87, 9.93], [8.17, 2.2, 10.52], [3.24, 1.8, 10.35], [10.22, 2.11, 5.75], [3.65, 3.54, 5.53], [8.39, 7.28, 9.67], [10.58, 9.5, 4.25], [0.91, 8.46, 3.94], [5.46, 11.09, 4.49], [9.46, 1.07, 3.64], [2.72, 9.85, 2.4], [2.79, 0.92, 5.56], [7.98, 11.78, 7.54], [7.68, 1.49, 5.61], [10.56, 1.6, 11.07], [10.81, 8.32, 9.08], [2.02, 4.74, 8.11], [8.26, 8.24, 3.67], [3.67, 2.2, 0.92], [10.42, 3.27, 0.88], [0.88, 11.4, 6.55], [2.81, 11.22, 10.27], [2.69, 0.66, 8.11], [11.65, 6.45, 5.76], [0.27, 3.69, 9.91], [5.04, 1.65, 4.38], [11.56, 5.55, 8.31], [9.92, 4.56, 6.57], [3.14, 8.63, 11.02], [6.25, 5.3, 1.95], [8.73, 10.62, 2.72], [7.94, 4.48, 9.08], [7.09, 2.2, 8.14], [11.84, 7.68, 11.5], [0.81, 9.49, 9.91], [3.35, 4.53, 11.28], [4.3, 0.2, 2.39], [9.91, 5.2, 10.94], [12.04, 3.14, 7.34], [7.13, 5.67, 11.56], [11.7, 5.74, 1.16], [8.88, 5.67, 1.41], [2.7, 2.17, 3.37], [8.5, 3.56, 4.13], [9.53, 6.98, 7.28], [1.16, 2.59, 0.1], [8.61, 9.31, 7.98], [3.47, 10.69, 6.6], [1.61, 7.43, 1.43], [8.47, 10.3, 5.44], [6.26, 9.86, 6.81], [8.73, 0.75, 0.81], [6.79, 0.56, 2.7], [11.19, 8.2, 1.99], [1.83, 0.29, 1.76]], "Si": [[3.08, 1.26, 2.09], [3.52, 2.17, 4.81], [9.34, 7.96, 8.53], [11.73, 9.18, 3.19], [10.76, 5.93, 6.93], [2.36, 0.58, 9.69], [7.12, 1.02, 7.03], [0.06, 7.3, 0.97], [8.91, 2.19, 4.73], [7.85, 10.27, 6.93], [0.55, 4.28, 8.41], [5.43, 0.34, 3.53], [2.15, 9.82, 10.86], [11.43, 8.96, 10.49], [2.33, 11.93, 6.73], [8.94, 9.6, 4.03], [8.26, 2.88, 9.07], [7.42, 4.93, 0.99], [1.57, 10.77, 1.67], [10.47, 3.1, 6.99]]}}, "density": {"method": "The volume that VASP's r²SCAN+rVV10 gave after the learned potential's quench.", "known_error": "It was 4% from the measured density (root mean square) in 45 oxide glasses and dense films.", "caution": "Some of these results are doubtful; see the notes after them.", "g_per_cm3": 2.46, "notes_on_the_results": {"caution": ["In this cell, 8.3% of the volume lies over 2.2 Å from any atom, where another cell of this glass has 1%. Such holes can put the density, the conductivity and the dielectric constants far under a dense film's."]}}, "thermal_conductivity": {"method": "Calculated by the harmonic theory of Allen and Feldman, in r²SCAN+rVV10 without spin, by our plane-wave PAW DFT code. That relaxed the cell's atoms again at its volume, to 0.003 eV/Å, and found its force constants by perturbation theory, at 500 eV and Γ. They were interpolated to 4×4×4 wavevectors, with the long-ranged forces of the Born charges. A mode's diffusivity sums its couplings to the others by the heat flux, and we gave that sum's delta function a Gaussian's standard deviation of 1.2 meV, which is four spacings of the lower half of the modes. The modes have Bose–Einstein statistics, and the structure is frozen at every temperature. Anharmonicity, the long free paths of sound waves, any electrons' heat and a film's interfaces are left out.", "known_error": "It usually reads low, and it failed its check on films. For about 55 bulk oxide glasses at room temperature, it gave a median 0.8 of the measured value, and 0.65 to 1.1 for eight in ten. About a quarter of those were measured as diffusivities, which we multiplied by our own heat capacities. For 19 oxide and nitride films the median was 0.8 too, but that range was 0.5 to 1.6, and it predicted the changes between one laboratory's films no better than assuming none. In–Zn and In–Ga–Zn oxides read 0.45 to 0.75, and no oxide of Hf or Zr could be checked. Other temperatures are nearly unchecked, and the cold values can be much lower still, as Si₃N₄'s was at 100 K.", "at_300_k_w_per_m_k": 0.508, "along_x_y_and_z_at_300_k_w_per_m_k": [0.451, 0.484, 0.59], "by_temperature_w_per_m_k": {"100 K": 0.326, "150 K": 0.403, "200 K": 0.451, "250 K": 0.484, "300 K": 0.508, "400 K": 0.544, "500 K": 0.567, "600 K": 0.582}}, "dielectric_response": {"method": "Perturbation theory in r²SCAN+rVV10 by our DFT code, on a shifted 2×2×2 mesh, with the ions' part from the harmonic modes at Γ. One soft mode can dominate that part in a cell.", "known_error": "These weren't themselves checked against measurements. In 356 oxide cells both constants were a median 2% above those of a method in VASP, whose static constant erred by about 25% against measured oxides. That one was 1.6 to 1.8 times too high for five of nine films with much La or Zr, and only 0.4 to 0.6 of the four highest measured constants, those of Nb₂O₅, SrTa₂O₆, LaLuO₃ and a bismuth borate.", "electronic_dielectric_constant": 2.18, "static_dielectric_constant": 5.44, "mean_born_charges_e": {"Ge": 3.0, "K": 1.17, "O": -1.57, "Si": 2.98}}, "run_times": ["r²SCAN+rVV10 relaxation, perturbation theory with a field and Allen–Feldman sums in our DFT code (102 atoms): 664 s on 16 vCPUs (AMD EPYC)."]}